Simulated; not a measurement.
{"step": "Al(CH3)Cl2* → Al(CH3)Cl* + Cl*", "face": "RuAl(100)", "about": "Part of a network of reactions for the thermal atomic layer deposition of RuAl on itself. The slab was cut from the crystal at rev-vdW-DF2's lattice (a = 2.993 Å), and is 8.8 Å thick, with its lowest 57% of atoms held and Al outermost. In rev-vdW-DF2 it had the lowest surface energy of 8 endings of 5 low-index faces that aren't polar, each in its smallest cell, at chemical potentials midway between those of the film's equilibria with its two neighbouring solids. In rev-vdW-DF2's tests of this slab with Cl, CO and an adatom, a finer k-mesh than the energies' moved an energy of adsorption by up to 0.02 eV (0.9%), a wider cell (where the site was the same) by 0.02 eV (0.9%), and more held layers by 0.02 eV (1.2%), where the percentages are of those energies' mean size.", "method": "Plane-wave PAW DFT in our DFT code. rev-vdW-DF2 made the structures and vibrations, from starts that learned potentials proposed, and r²SCAN+rVV10, optB88-vdW and RPBE are single points on those structures. optB88-vdW is close kin to rev-vdW-DF2, so their agreement shows little, and RPBE has no dispersion, so it binds large fragments too weakly. A star marks what is adsorbed. Each fragment is alone in its cell on a clean face, where a film that grows is crowded and rough. Energies are electronic, with no zero-point energy unless they say so. The slab is Al48Ru36, with its lowest 48 atoms held, in a cell of 1.07 nm² by 27.5 Å, with a dipole correction. Its k-mesh is 2×2 shifted for structures and 3×3 for energies, which are extrapolated from a Gaussian smearing of 0.2 eV. Each energy had a search for lower electronic states. rev-vdW-DF2's also tested for a magnet, and the other methods have spin only where it found one. Wavenumbers are with the slab held still, so by the reduced mass the stretch of a bond to one of its atoms is too low, by up to about half where that atom is much the lighter. Reactants and products are each at their lowest found, and apart, from runs that aren't among those timed here. Free molecules and solids were relaxed in rev-vdW-DF2 too, in cells and meshes of their own, and each method has one cutoff for them and the slab. Atoms count as bonded within 1.22 times the sum of their covalent radii plus 0.1 Å, and hollows of different stacking aren't told apart.", "search": "The learned potential PET-MAD began 18 scans and 40 guesses with the bonds half made, and refined the lowest, which it also tried at 24 other places. Another learned potential climbed from 32 copies of the lowest tops. DFT tried 3 of the lowest paths, and a lower one may exist. Moves between sites and conformers are taken to be faster than the step. One calculator jumped between all these structures, which is the likely cause of any warning on its trajectory's energy.", "known_errors": ["Against 15 barriers of small molecules on Ru, Rh, Ir and NiAl, derived from measurements (three are those of functionals that match molecular beams, one of them RPBE), the mean absolute error was 0.41 eV (46% of the mean size) in rev-vdW-DF2, 0.50 (55%) in r²SCAN+rVV10, 0.35 (39%) in optB88-vdW and 0.16 (18%) in RPBE. On average rev-vdW-DF2 put the 7 from the gas 0.56 eV (77%) too low, the 5 splittings on the surface 0.29 eV (31%) too low and the 3 recombinations 0.28 eV (22%) too high. In rev-vdW-DF2, 29 differences between them of over 0.2 eV (0.87 on average) were 58% off, and 86% had the right sign. So rev-vdW-DF2 missed our pass mark (0.2 eV and 25%, with differences under 50% off and 85% right in sign). RPBE met it. Trends between faces are barely tested. No measured case had a halogen, a precursor or a large ligand, or was on Mo or a silicide.", "In all 26 whole reactions that were checked against tabulated enthalpies (of metal halides, carbonyls and RuO₄), all four methods put the way from the gaseous precursor to the film too far uphill, by a mean 1.6 to 1.9 eV a molecule (47% to 57% of the mean size). Their spread doesn't show this error, and how it's shared among the steps is unknown.", "A random 162 steps were searched again on PET-MAD alone, about three times as hard and from another seed. In rev-vdW-DF2 its top was over 0.1 eV lower (about 14% of a typical barrier) in 24, and that much higher in 11. Only 10 of the lower ones were converged saddles that lead to the products, and those were at most 0.5 eV lower.", "As a test of the program alone, VASP made r²SCAN+rVV10 single points on the same structures for 1099 steps of smaller fragments without spin. Its barriers differed from our DFT code's by a mean 0.004 eV (0.6% of their mean size), and by at most 0.03."], "outcome": "The top is a saddle that was converged on DFT's forces, with a negative curvature along its mode. DFT relaxations from its two sides gave the structures before and after it. Those could stop at 0.05 eV/Å, so either may be a shelf and no true minimum.", "top_above_the_reactants_eV": {"rev-vdW-DF2": 0.53, "r²SCAN+rVV10": 0.66, "optB88-vdW": 0.5, "RPBE": 0.45, "range": "0.21 eV, 39% of their mean size (0.16 eV without RPBE)"}, "top_above_the_free_molecule_eV": {"rev-vdW-DF2": -1.67, "r²SCAN+rVV10": -1.65, "optB88-vdW": -1.75, "RPBE": -0.9, "range": "0.85 eV, 57% of their mean size (0.10 eV without RPBE)", "signs": "agree"}, "reaction_energy_eV": {"rev-vdW-DF2": 0.48, "r²SCAN+rVV10": 0.62, "optB88-vdW": 0.45, "RPBE": 0.32, "range": "0.30 eV, 64% of their mean size (0.17 eV without RPBE)", "signs": "agree"}, "rates": {"about": "By transition-state theory, at kT/h over the highest in free energy of the top and the two sides, with no tunnelling, diffusion or count of equivalent paths. Where two fragments meet, a constant is per site, and is to be multiplied by both coverages. The adsorbate's atoms vibrate harmonically on a rigid slab, with imaginary modes and those under 50 cm⁻¹ raised to that, which understates the entropy of what is loosely bound.", "°C": [200, 300, 400], "forward": {"rev-vdW-DF2_zero_point_change_to_the_top_eV": -0.02, "rev-vdW-DF2_prefactor_over_the_top_at_300_°C_per_s": "1.1e+13", "log10_rate_constant_per_s": {"rev-vdW-DF2": [7.6, 8.6, 9.3], "r²SCAN+rVV10": [6.1, 7.4, 8.2], "optB88-vdW": [7.9, 8.8, 9.5], "RPBE": [8.4, 9.2, 9.8], "range": [2.3, 1.8, 1.6], "range_without_RPBE": [1.8, 1.4, 1.3]}}, "backward": {"rev-vdW-DF2_zero_point_change_to_the_top_eV": 0.0, "rev-vdW-DF2_prefactor_over_the_top_at_300_°C_per_s": "1.1e+12", "log10_rate_constant_per_s": {"rev-vdW-DF2": [11.6, 11.7, 11.8], "r²SCAN+rVV10": [11.6, 11.7, 11.8], "optB88-vdW": [11.6, 11.7, 11.8], "RPBE": [10.7, 11.0, 11.1], "range": [0.9, 0.7, 0.7], "range_without_RPBE": [0.0, 0.0, 0.0]}}, "from_the_gas": {"about": "Of an ideal gas that is trapped at every collision, and then either leaves or takes this step, on 15 sites a nm².", "collisions_per_site_and_s_at_10_Pa": [7600.0, 6900.0, 6400.0], "log10_chance_per_collision": {"rev-vdW-DF2": [0.0, 0.0, 0.0], "r²SCAN+rVV10": [0.0, 0.0, 0.0], "optB88-vdW": [0.0, 0.0, 0.0], "RPBE": [0.0, 0.0, 0.0], "range": [0.0, 0.0, 0.0], "range_without_RPBE": [0.0, 0.0, 0.0]}}}, "in_rev-vdW-DF2": {"apart": {"Al(CH3)Cl2*": "Al to 4 Al and 1 Ru; Cl to 1 Al (×2)", "Al(CH3)Cl*": "Al to 4 Al and 1 Ru; Cl to 1 Al", "Cl*": "Cl to 1 Al"}, "along_the_path": {"before": {"eV_against_the_top_on_the_structures_mesh": -0.53, "parting_Al1–Cl7_Å": 2.35, "bonded": "Al to 4 Al and 1 Ru; Cl to 1 Al (×2)"}, "top": {"eV_against_the_top_on_the_structures_mesh": 0.0, "parting_Al1–Cl7_Å": 3.89, "bonded": "Al to 4 Al and 1 Ru; Cl to 1 Al; Cl to 2 Al"}, "after": {"eV_against_the_top_on_the_structures_mesh": -0.04, "parting_Al1–Cl7_Å": 4.64, "bonded": "Al to 4 Al and 1 Ru; Cl to 1 Al (×2)"}}, "at_the_top": {"bonds_to_the_slab_Å": {"Al1–Ru(s)": [2.42], "Al1–Al(s)": [2.81, 2.88, 2.89, 2.92], "Cl6–Al(s)": [2.43], "Cl7–Al(s)": [2.31, 2.84]}, "own_bonds_Å": {"Al1–C2": 1.97, "C2–H3": 1.1, "C2–H4": 1.1, "C2–H5": 1.1, "Al1–Cl6": 2.31}, "bader_charge_e": -0.5, "bader_charges_e": {"Al1": 1.95, "C2": -0.73, "H3": 0.01, "H4": -0.02, "H5": 0.02, "Cl6": -0.88, "Cl7": -0.85}, "work_function_eV": {"clean": 3.36, "with_it": 4.03}, "d_band_centre_of_the_bonded_atoms_when_clean_eV": -1.24, "largest_move_of_a_slab_atom_Å": 0.63, "wavenumbers_cm-1": "14i 51 73 76 90 97 150 174 177 231 246 341 606 630 652 1175 1389 1389 2920 2994 3003", "structure_Å": "Al1 0.00 0.00 1.79; C2 -1.10 -0.27 3.40; H3 -1.01 0.58 4.08; H4 -2.17 -0.42 3.18; H5 -0.75 -1.17 3.94; Cl6 2.10 0.49 2.60; Cl7 2.02 -3.29 2.26; Ru(s) -0.02 -0.02 -0.63; Al(s) -2.30 -0.46 0.06; Al(s) 0.47 -2.30 0.10; Al(s) -0.48 2.26 0.07; Al(s) 2.26 0.43 0.18; Al(s) 2.83 -3.70 0.14"}}, "notes": ["No barrier was sought between the gas and its adsorbed state."], "run_times": ["a search for a fragment's poses with the learned potential PET-MAD (91 atoms): 495 s on 16 vCPUs (AMD EPYC).", "a search for a step's saddles with the learned potential PET-MAD (91 atoms): 974 s on 16 vCPUs (AMD EPYC).", "rev-vdW-DF2 search for a saddle and its ends in our DFT code, with the learned potential PET-MAD choosing the steps (91 atoms): 739 s on 16 vCPUs (AMD EPYC).", "rev-vdW-DF2 relaxation of a slab in our DFT code (84 atoms): 28 s on 16 vCPUs (AMD EPYC).", "rev-vdW-DF2 single point on a slab in our DFT code, with a search for lower electronic states, 3 runs (84 to 91 atoms): 16 to 362 s each on 16 vCPUs (AMD EPYC).", "r²SCAN+rVV10 single point on a slab in our DFT code, with a search for lower electronic states, 2 runs (84 to 91 atoms): 105 to 180 s each on 16 vCPUs (AMD EPYC).", "optB88-vdW single point on a slab in our DFT code, with a search for lower electronic states, 2 runs (84 to 91 atoms): 30 to 70 s each on 16 vCPUs (AMD EPYC).", "RPBE single point on a slab in our DFT code, with a search for lower electronic states, 2 runs (84 to 91 atoms): 25 to 50 s each on 16 vCPUs (AMD EPYC).", "searches for saddles and their ends with a learned potential, and not DFT (91 atoms): 16 s on one shared H100.", "rev-vdW-DF2 force constants of an adsorbate by finite differences in our DFT code, 2 runs (91 atoms): 287 to 399 s each on 16 vCPUs (AMD EPYC)."]}